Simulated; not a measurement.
{"formula": "SrPt2Bi2", "space_group": "P2_1/m", "property": "plasma frequency and Fermi velocity", "method": {"name": "r²SCAN+rVV10", "program": "The DFT code and BoltzTraP2 26.3.1", "known_error": "In our tests on 28 metals, its plasma frequencies missed the measured ones by 13% in the median and were mostly too high, most of all in the magnets Fe and FeSn, at 1.7 and 2.6 times the measured."}, "notes": ["BoltzTraP2 interpolated the bands from 1720 irreducible k-points. The sums over the Fermi surface are at 300 K, without spin–orbit coupling. The plasma frequency is Drude's, unscreened. All electrons are taken to have one mean free path λ, which isn't calculated. Correlations that make electrons heavier are left out."], "caution": "The crystal's structure or ground state is in some doubt; see the notes after the results.", "values": {"plasma_frequency_eV": 3.42, "rms_fermi_velocity_1e5_m_per_s": 5.18, "resistivity_times_mean_free_path_1e-16_ohm_m2": 23.3, "lowest_plasma_frequency_eV": 2.45, "highest_plasma_frequency_eV": 3.99, "resistivity_times_mean_free_path_along_best_axis_1e-16_ohm_m2": 18.1, "resistivity_times_mean_free_path_along_worst_axis_1e-16_ohm_m2": 41.5}, "structure": {"cell": {"a": 5.047, "b": 4.74, "c": 10.555, "beta": 94.17}, "sites": [["Sr", "2e", 0.2361, 0.25, 0.2401], ["Pt", "2e", 0.2666, 0.25, 0.6265], ["Pt", "2e", 0.8322, 0.25, 0.9989], ["Bi", "2e", 0.3142, 0.25, 0.8845], ["Bi", "2e", 0.752, 0.25, 0.5078]], "relaxed_in": "r²SCAN+rVV10", "starting_structure": "a calculated one, made by putting other elements into a structure from the Materials Project or the Crystallography Open Database and relaxing it with the learned potential PET-OMat"}, "ground_state": {"method": "r²SCAN+rVV10", "program": "dft", "energy_above_hull_meV_per_atom": 25, "magnetic_order": "none"}, "notes_on_the_results": {"notes": ["The plasma frequency is 3.99 eV along b, 3.64 along a and 2.45 normal to the ab plane, with a root mean square of 3.42. On their own k-mesh, these sums have 0.42 states per eV and atom at the Fermi level.", "The resistivity times λ is 18.1 × 10⁻¹⁶ Ω m² along b, 20.2 along a and 41.5 normal to the ab plane, with a harmonic mean of 23.3.", "The remaining notes are on the crystal's structure and ground state.", "Learned potentials relaxed some other structures of this formula and put them higher, and DFT didn't calculate them, so one may still be lower."]}, "run_times": {"this_property": ["r²SCAN+rVV10 single point with band energies, 8 runs (10 atoms, 180 k-points): from 13 s (bands at 88 k-points) to 27 s (bands at 320 k-points) on 16 vCPUs (AMD EPYC), summing to 2.9 min.", "BoltzTraP2, band interpolation and Boltzmann transport, 4 runs (10 atoms, 6 bands): from 3 s (88 irreducible k-points) to 13 s (1,720 irreducible k-points) on 4 vCPUs (AMD EPYC), summing to 26 s.", "Together these used 49 vCPU-minutes."]}}